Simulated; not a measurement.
{"formula": "Y2Co3Si", "space_group": "P6_3/mmc", "property": "magnetic ordering temperature, exchange couplings and magnons", "method": {"name": "r²SCAN linear response, with a classical Monte Carlo", "program": "The DFT code and UppASD 6.0.2"}, "notes": ["The spins are turned slightly, with all the electrons free to relax, and the energy is mapped on E = −Σ J e·e over pairs of unit vectors, so a positive J favours parallel spins.", "The model leaves out anisotropy, which can hold a collinear order against a small gain.", "The Curie–Weiss temperature is much rougher than an ordering temperature, and can have the wrong sign where couplings compete.", "A coupling's neighbours are the number of such pairs that an atom of its first site has, on average.", "The remaining notes are on the crystal's structure and ground state.", "r²SCAN puts the magnetic metals Cr, Fe and Co too low in energy beside many of their compounds, so one that has been made can seem unstable, most of all where that element is among its competing phases.", "r²SCAN can give a metal moments that are too large, or that the real one lacks, and can choose the wrong order."], "caution": "Some of these results are doubtful; see the notes after them.", "structure": {"cell": {"a": 5.124, "c": 8.433}, "sites": [["Y", "4f", "1/3", "2/3", 0.0675], ["Co", "6h", 0.8283, 0.6566, 0.25], ["Si", "2a", 0, 0, 0]], "relaxed_in": "r²SCAN", "starting_structure": "a calculated one from the Alexandria database"}, "values": {"curie_temperature_K": null, "mean_field_temperature_K": null, "curie_weiss_temperature_K": 1190, "model_keeps_the_order": false, "magnon_bandwidth_meV": null, "mean_spins_with_what_they_induce_μB": {"Co": 1.17}, "chief_couplings": [{"pair": "Co–Co", "distance_Å": 2.48, "neighbours": 2, "J_meV": 109.4}, {"pair": "Co–Co", "distance_Å": 2.64, "neighbours": 2, "J_meV": 48.4}, {"pair": "Co–Co", "distance_Å": 4.44, "neighbours": 4, "J_meV": -4.7}, {"pair": "Co–Co", "distance_Å": 4.48, "neighbours": 4, "J_meV": 1.2}, {"pair": "Co–Co", "distance_Å": 5.12, "neighbours": 4, "J_meV": 1.8}, {"pair": "Co–Co", "distance_Å": 5.12, "neighbours": 4, "J_meV": -1.7}, {"pair": "Co–Co", "distance_Å": 5.12, "neighbours": 2, "J_meV": 0.6}, {"pair": "Co–Co", "distance_Å": 5.2, "neighbours": 2, "J_meV": 4.7}]}, "ground_state": {"method": "r²SCAN", "program": "dft", "energy_above_hull_meV_per_atom": 88, "magnetic_order": "ferromagnetic", "kind_of_order_is_decided_in_this_method": false}, "notes_on_the_results": {"notes": ["In this calculation it is a metal. The moment on Y (0.41 μB) counts as induced, and not as a spin. Induced moments are by Hirshfeld's partitioning.", "All of one atom's couplings add up to: Co +307 meV. The model fades them out between 12 and 24 Å, and each sum is of the faded ones, though the chief couplings are given whole.", "Cooled in UppASD, the model ends in another collinear order, 11 meV per spin below this order. That gain is 6.7% of the cooled state's energy. In that state the Co–Co pairs at 5.20 Å that are parallel in this order have a mean cosine of −1.00, and the Co–Co pairs at 9.24 Å that are parallel in this order have a mean cosine of −1.00.", "In a classical Monte Carlo (UppASD) the cooled state orders at 685 K, against 1270 K in mean field. Since that state isn't the collinear order that was calculated, neither of its temperatures is given as a value. Couplings from small turns may not hold so far from the calculated order, so they suggest only that turning some spins would lower it. Moments this small change their size as they turn, which the model leaves out, so the temperatures may be wrong by a factor of two or more.", "The response is on a k-mesh of 600 points, with a smearing of 0.1 eV.", "A metal's distant couplings converge slowly. In our test on 142 metals of up to 16 atoms, by the force theorem, a k-mesh 1.5 times as fine, with the couplings faded out by 36 Å, changed the mean-field temperature by a median 1%. It changed those stiffnesses and magnon speeds that we would give as values by a median 3%, and one in ten by over 14%, and it reversed the order's stability against small turns in 9 of the metals.", "The remaining notes are on the crystal's structure and ground state.", "The magnetic order is undecided, since the lowest states are too close to rank with confidence."]}, "run_times": {"this_property": ["r²SCAN single point (12 atoms, 108 k-points, spin-polarised, light settings): 14 s on 4 vCPUs (Intel Xeon).", "r²SCAN single point with exchange couplings (12 atoms, 600 k-points, spin-polarised): 4.9 min on 16 vCPUs (Intel Xeon).", "UppASD, classical Heisenberg Monte Carlo temperature scan with the model's ground state (6 spins and 5,412 couplings per cell, supercells of some thousands of spins): 7.2 min on 4 vCPUs (AMD EPYC).", "Together these used 1.8 vCPU-hours."]}}